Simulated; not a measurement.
{"formula": "FeMo2O8(O2)", "space_group": "P-1", "property": "a calculation that gave no result", "of": {"calculation": "the dielectric response"}, "method": {"name": "the dielectric response, for the crystal as relaxed in r²SCAN+rVV10", "program": "dft"}, "notes": ["Perturbation theory here doesn't take r²SCAN+rVV10 with spin. So this calculation moves atoms for the vibrations and the Born charges, and takes the electronic permittivity from HSE06, or failing that from PBEsol. It also repeats the whole in PBEsol, for comparison.", "The remaining notes are on the crystal's structure and ground state.", "Without a U, the gap in r²SCAN+rVV10 of a compound with moments on an open d shell can be several times too narrow.", "r²SCAN+rVV10 can choose the wrong magnetic order, or give one to a crystal that really has none."], "caution": "The crystal's structure or ground state is in some doubt; see the notes after the results.", "structure": {"cell": {"a": 7.199, "b": 7.52, "c": 6.758, "alpha": 72.38, "beta": 88.1, "gamma": 84.8}, "sites": [["Fe", "2i", 0.0518, 0.1534, 0.0946], ["Mo", "2i", 0.0789, 0.2657, 0.5487], ["Mo", "2i", 0.2776, 0.5305, 0.7901], ["O", "2i", 0.026, 0.106, 0.814], ["O", "2i", 0.0148, 0.498, 0.3152], ["O", "2i", 0.1738, 0.7055, 0.9073], ["O", "2i", 0.1323, 0.1251, 0.386], ["O", "2i", 0.1917, 0.6883, 0.5166], ["O", "2i", 0.2376, 0.3155, 0.9932], ["O", "2i", 0.2909, 0.3368, 0.6062], ["O", "2i", 0.3761, 0.9314, 1.1678], ["O", "2i", 0.4991, 0.9911, 0.7887], ["O", "2i", 0.5082, 0.5525, 0.7746]], "relaxed_in": "r²SCAN+rVV10", "starting_structure": "a calculated one from the Alexandria database"}, "ground_state": {"method": "r²SCAN+rVV10", "program": "dft", "energy_above_hull_meV_per_atom": 155, "magnetic_order": "antiferromagnetic"}, "notes_on_the_results": {"notes": ["The electrons settled in another magnetic state.", "The remaining notes are on the crystal's structure and ground state.", "The crystal's relaxation moved far from the starting structure."]}, "run_times": {"this_calculation": ["r²SCAN+rVV10 single point with Berry-phase polarisation, 16 runs (52 atoms, 80 k-points, spin-polarised): 97 s to 10 min each on 16 vCPUs (Intel Xeon), summing to 80 min."]}}